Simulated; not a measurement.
{"what": "Modifying a surface, as before an etch: added O, on bare NbN(100)", "coverage": "8 O atoms in the cell, which is 10.3 per nm², or 1 for each (1×1) cell of the unreconstructed face", "series": "The coverage changes, through 1, 2, 4, 6, 8, 12 and 16 in the cell.", "method": "Plane-wave PAW DFT in our DFT code, with a smooth cutoff centred on 570 eV, a shifted 4×4 mesh, a dipole correction, and Gaussian smearing of 0.2 eV, extrapolated to zero. Slabs and gases were relaxed in r²SCAN+rVV10. RPBE and rev-vdW-DF2 are single points on the r²SCAN+rVV10 structures and lattice, and of those only rev-vdW-DF2 has dispersion. The cell keeps the untreated lattice, so a modified layer can be strained. Energies have no zero-point, thermal or spin–orbit terms, and none is a barrier. Each slab's energy had a search for lower electronic states, spin-polarised ones included. Each gas is the lowest of a few shapes, in each functional's own lowest spin, which needn't be the measured ground state.", "starting_surface": "Nb₃₂N₃₂, over 77.5 Å². The slab was cut from the bulk crystal, with 4 atomic layers. The lowest 2 are held at the bulk's places.", "search": "Basin hopping with short anneals, on the learned potentials PET-MAD-XS and PET-MAD-S (1.6), which have no spin, tried 11,237 structures, with the added atoms on the surface, in its bonds and beneath it. From the lowest, 200 more were tried on another learned potential. The lowest structures on like materials, at a neighbouring coverage (after a further search) and with other added elements were also tried here, first on a learned potential. The structure shown was missed by this coverage's own search, and made from the lowest with another element in the added one's place. The surface's own atoms could move, but none was added or lost. A structure didn't count if a molecule had come off, if two like added atoms had bonded, if one lay among the held atoms, or if it stood over 6 Å above the starting top. DFT calculated 20 of them and relaxed 3, with PET-MAD-S choosing the optimiser's steps. DFT ranked them without spin, apart from the few that had a search for lower states, and then tried 18 of the others again with spin. The lowest in this cell needn't be the real surface's form, nor one that it can reach.", "known_errors": "This surface's values haven't been checked against measurements. On elemental metals, r²SCAN+rVV10 overbound 14 measured adatoms by a mean 12% of their bonds (0.41 eV), and RPBE erred by 5%. Against nine measured enthalpies of reactions among main-group gases, the bare electronic energies were off by a mean 2% (0.16 eV) in r²SCAN+rVV10, 8% in RPBE, 5% in rev-vdW-DF2 and 2% in HSE06. Against four of tungsten's fluorides, which also lack spin–orbit coupling, r²SCAN+rVV10 overbound by a mean 7% (0.9 eV). Removal energies haven't been checked against measurements, and aren't etch rates. They can jump by several eV between coverages, with how well the hole heals. Of about 1,600 whose remaining atoms another calculation also reached, a fifth were over 10% lower with the rest in its lowest known form. RPBE's removal energies can be far below the others'. In one test each on Si, TiN and HfO₂, relaxing the slabs in RPBE at its own volume raised them by 1, 5 and 19% (up to 0.65 eV), which closed under a fifth of that difference. A second search, twice as hard and from another seed, ended over 0.05 eV a cell above or below the first in 3 of 78 plain overlayers, and in 33 of 76 rebuilt layers. Those 33 differed by a median 3% of the mean reaction energy (0.04 eV), and four by over 10%. On the same structures and one k-point, VASP differed from our DFT code by a mean 0.7% in both 173 reaction energies (0.01 eV) and 100 removal energies (0.03 eV). Lower structures can still have been missed. A rebuilt layer's shift of levels depends on the structure that its search ended in, which all the methods share. In 76 such layers a second search moved it by a mean 22% (0.24 eV) in r²SCAN+rVV10, and by up to 2 eV, with a change of sign. It moved 78 plain overlayers' shifts by a mean 4%, and seven of those by 0.05 to 0.5 eV.", "doubts": ["Some of these results are doubtful; see the notes after them."], "lowest_structure_in_r²SCAN+rVV10": "Back bonds broken in the cell: 12. Added atoms that lie beneath a neighbour: 0. Atoms other than H, N, O, S and halogens that lie over 1.2 Å from the starting places that they best match: 4 Nb (up to 2.0 Å). New bonds among the surface's own atoms: 4 Nb–N.", "reaction_energies_eV (negative is downhill)": [{"reaction": "1/2 O₂(g) → O(surface)", "mean_from_the_starting_surface": {"r²SCAN+rVV10": -3.71, "RPBE": -3.08, "rev-vdW-DF2": -3.47}, "methods_on_its_sign": "they agree", "mean_from_6_to_8_in_the_cell": {"r²SCAN+rVV10": -3.9, "RPBE": -2.72, "rev-vdW-DF2": -3.69}}, {"reaction": "O(g) → O(surface)", "mean_from_the_starting_surface": {"r²SCAN+rVV10": -6.55, "RPBE": -5.97, "rev-vdW-DF2": -6.55}, "methods_on_its_sign": "they agree"}, {"reaction": "H₂O(g) → O(surface) + H₂(g)", "mean_from_the_starting_surface": {"r²SCAN+rVV10": -1.23, "RPBE": -0.72, "rev-vdW-DF2": -1.05}, "methods_on_its_sign": "they agree"}], "taking_off_an_atom": {"about": "The energy to take one atom of the surface into the gas, alone or with ligands from within 5 Å. PET-MAD-S ranked up to 12 unlike atoms that have enough within that reach, mostly with only their own and the nearest others, and DFT relaxed what the easiest of those left behind. That had no further search, so each value is an upper bound on its reaction's energy in this cell. A lone atom was taken from a modified site. Bonds and moves are net changes, since a like atom can drop into the hole. Only these products were tried.", "from_this_surface": [{"leaves_as": "Nb(g)", "its_unpaired_electrons_in_r²SCAN+rVV10": 5, "energy_eV": {"r²SCAN+rVV10": 9.8, "RPBE": 8.53, "rev-vdW-DF2": 10.38}, "methods_on_the_sign": "they agree", "bonds_cut": {"Nb–N": 4, "Nb–O": 2}, "atoms_tried": 3, "largest_move_of_the_rest_Å": 0.43}, {"leaves_as": "NbO₂(g)", "its_unpaired_electrons_in_r²SCAN+rVV10": 1, "energy_eV": {"r²SCAN+rVV10": 9.04, "RPBE": 6.35, "rev-vdW-DF2": 8.42}, "methods_on_the_sign": "they agree", "bonds_cut": {"Nb–O": 4, "Nb–N": 4}, "its_ligands": "It had 2 of its 2 ligands already.", "atoms_tried": 3, "largest_move_of_the_rest_Å": 0.4, "with_the_rest_in_its_lowest_known_form": {"about": "Another calculation reached a lower structure of the remaining atoms, by taking Nb off the surface with added O (6 in the cell). Getting there from this one may take several hops, which weren't calculated.", "energy_eV": {"r²SCAN+rVV10": 7.51, "RPBE": 4.09, "rev-vdW-DF2": 7.04}}}, {"leaves_as": "NO(g)", "its_unpaired_electrons_in_r²SCAN+rVV10": 1, "energy_eV": {"r²SCAN+rVV10": 7.73, "RPBE": 6.29, "rev-vdW-DF2": 7.34}, "methods_on_the_sign": "they agree", "bonds_cut": {"Nb–N": 5, "Nb–O": 2}, "its_ligands": "It had none of its 1 ligand, and took 1 from other atoms.", "atoms_tried": 3, "largest_move_of_the_rest_Å": 0.48}], "from_the_starting_surface": [{"leaves_as": "Nb(g)", "its_unpaired_electrons_in_r²SCAN+rVV10": 5, "energy_eV": {"r²SCAN+rVV10": 8.64, "RPBE": 7.92, "rev-vdW-DF2": 9.38}, "methods_on_the_sign": "they agree", "bonds_cut": {"Nb–N": 5}, "atoms_tried": 1, "largest_move_of_the_rest_Å": 0.2}]}, "the_modified_layer": {"about": "All in r²SCAN+rVV10, as means over each group. For the surface's own atoms, two numbers are the values before and after the modification. Bonds are judged by distance. A back bond joins two of the starting surface's atoms, other than H and terminal groups, and counts as broken once it's 25% longer or another atom has gone into it. ICOHP (more negative for a stronger covalent bond, and not a bond energy) and the bond order ICOBI come from our DFT code's own, still provisional projection, and compare only between bonds of the same elements. Bader's charges are left out where their basins are in doubt. Löwdin's depend on the projection, and show only trends.", "added_atoms": [{"atoms": "4 O, bonded to 3 Nb", "height_over_those_Å": 0.95, "Bader_charge_e": -1.2, "Löwdin_charge_e": -0.7, "O–Nb": {"length_Å": 2.115, "range_Å": [2.07, 2.14], "ICOHP_eV": -4.0, "ICOBI": 0.56}}, {"atoms": "4 O, bonded to 2 Nb", "height_over_those_Å": 1.07, "Bader_charge_e": -1.1, "Löwdin_charge_e": -0.61, "O–Nb": {"length_Å": 1.954, "range_Å": [1.87, 2.04], "ICOHP_eV": -6.2, "ICOBI": 0.88}}], "lowest_and_highest_added_atom_over_the_starting_top_Å": [1.26, 1.91], "mean_distance_to_the_nearest_like_added_atom_Å": {"O": 3.05}, "the_surface's_atoms": [{"atoms": "4 Nb, bonded to 2 O of the added atoms", "rise_Å": 0.36, "Bader_charge_e": [1.81, 2.18], "change_of_Löwdin_charge_e": 0.3, "back_bonds_an_atom": {"before": 5.0, "kept": 4.0, "broken": 1.0}, "kept_back_bonds": {"to": "N", "length_Å": [2.182, 2.16], "ICOHP_eV": [-3.8, -3.95], "ICOBI": [0.579, 0.589]}}, {"atoms": "4 Nb, bonded to 3 O of the added atoms", "rise_Å": 1.15, "Bader_charge_e": [1.81, 2.56], "change_of_Löwdin_charge_e": 0.58, "back_bonds_an_atom": {"before": 5.0, "kept": 3.0, "broken": 2.0}, "kept_back_bonds": {"to": "N", "length_Å": [2.222, 2.172], "ICOHP_eV": [-3.57, -3.79], "ICOBI": [0.533, 0.534]}}], "broken_back_bonds_in_the_cell": 12}, "levels_eV": {"work_function_before_and_after": {"r²SCAN+rVV10": [3.18, 5.36], "RPBE": [3.0, 5.12], "rev-vdW-DF2": [3.56, 5.54]}, "its_change": {"r²SCAN+rVV10": 2.19, "RPBE": 2.12, "rev-vdW-DF2": 1.98}}, "other_structures": {"others_that_r²SCAN+rVV10_relaxed_to_within_0.01_to_0.2_eV_a_cell": 0, "some_with_other_sites_or_bonds (which needn't be the next lowest)": [{"r²SCAN+rVV10_energy_above_this_one_eV_a_cell": 0.33, "added_atoms": "8 O bonded to 2 Nb. Broken bonds of the surface's own: 14."}]}, "structure": {"about": "Relaxed in r²SCAN+rVV10, in Cartesian Å, and without its 32 deepest atoms.", "cell": [[8.805, 0.0, 0.0], [0.0, 8.805, 0.0], [0.0, 0.0, 26.0]], "added": ["O 4.53 0.13 10.67", "O 0.13 4.53 10.67", "O 2.33 2.33 10.67", "O 6.73 6.74 10.67", "O 8.24 1.64 10.03", "O 3.84 6.04 10.03", "O 1.62 8.22 10.02", "O 6.02 3.82 10.02"], "others": ["Nb 0.89 3.09 9.74", "Nb 5.29 7.49 9.74", "Nb 3.08 0.87 9.46", "Nb 7.48 5.28 9.46", "Nb 4.39 4.38 8.81", "Nb 6.58 2.19 8.81", "Nb 2.18 6.59 8.81", "Nb 8.79 8.78 8.81", "N 2.22 4.43 8.60", "N 6.63 0.02 8.60", "N 0.03 6.64 8.59", "N 4.44 2.23 8.59", "N 5.78 5.81 8.33", "N 8.02 3.58 8.33", "N 1.38 1.41 8.33", "N 3.61 7.98 8.33", "Nb 0.08 2.28 6.85", "Nb 4.49 6.69 6.85", "Nb 2.29 0.09 6.84", "Nb 6.69 4.49 6.84", "Nb 2.17 4.38 6.57", "Nb 6.58 8.78 6.57", "N 2.22 6.63 6.56", "N 0.02 0.02 6.56", "N 4.43 4.42 6.56", "N 6.62 2.23 6.56", "Nb 4.35 2.15 6.52", "Nb 8.75 6.55 6.52", "N 0.08 4.46 6.25", "N 2.26 2.28 6.25", "N 6.66 6.68 6.25", "N 4.48 0.05 6.25"]}, "notes_on_the_results": {"doubts": ["In r²SCAN+rVV10 the work function of the slab's held back has moved by -0.34 eV (10%), so the slab is thin for this layer."]}, "run_times": ["r²SCAN+rVV10 relaxation of the starting surface in our DFT code, with other functionals' single points (64 atoms): 2,398 s on 16 vCPUs (Intel Xeon).", "r²SCAN+rVV10 relaxations of a gas in our DFT code, with other functionals' single points, 7 runs (1 to 3 atoms): 29 to 966 s each on 8 vCPUs (AMD EPYC, Intel Xeon).", "relaxations with the treatment undone, on the learned potential PET-MAD-S (1.6): 17 s on 32 vCPUs (Intel Xeon 6975P-C).", "r²SCAN+rVV10 relaxations of the surfaces that products leave behind, in our DFT code, with other functionals' single points, 2 runs (63 to 70 atoms): 1,122 to 2,719 s each on 32 vCPUs (Intel Xeon 6975P-C).", "basin hopping on the learned potentials PET-MAD-XS and PET-MAD-S (1.6), 3 runs (72 atoms): 1,024 to 1,285 s each on 16 vCPUs (AMD EPYC, Intel Xeon).", "random changes to structures, with no calculation: 8 s on 4 vCPUs (AMD EPYC).", "relaxations with a learned potential, and not DFT, 4 runs (72 atoms): 1 to 33 s each on one shared H100.", "r²SCAN+rVV10 relaxations of a coverage's candidates in our DFT code, with other functionals' single points, 3 runs (72 atoms): 1,240 to 5,203 s each on 32 vCPUs (AMD EPYC 9755)."]}